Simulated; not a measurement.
{"formula": "BaSi2", "space_group": "P6/mmm", "property": "Bader charges", "method": {"name": "r²SCAN, with Bader's analysis of the density", "program": "our DFT code", "known_error": "In our tests on over 100 crystals, our DFT code's and VASP's mean charges of an element differed by 0.01 e in the median, and by about 0.3 e at most, in perchlorates, where our DFT code's match a calculation with all the electrons."}, "notes": ["A Bader charge is not an oxidation state: in a salt it's usually smaller, and in an alloy it also counts how the atoms share the space.", "Our own script averages the atoms' charges, and gives any maximum of the density on a bond between two like atoms of a non-metal or metalloid to those atoms.", "Electrons between the atoms, as in an electride, count as an atom's unless the density has a maximum there.", "The remaining notes are on the crystal's structure and ground state.", "A real form can lie above another if it is made at high pressure or temperature. DFT can also misrank two forms, as r²SCAN puts rutile above anatase, and hcp Co above bcc."], "caution": "The crystal's structure or ground state is in some doubt; see the notes after the results.", "values": {"mean_charges_e": {"Ba": 1.13, "Si": -0.57}, "mean_basin_volumes_Å3": {"Ba": 27.6, "Si": 24.0}}, "structure": {"cell": {"a": 4.13, "c": 5.113}, "sites": [["Ba", "1a", 0, 0, 0], ["Si", "2d", "1/3", "2/3", 0.5]], "relaxed_in": "r²SCAN", "starting_structure": "a calculated one from the Materials Project"}, "ground_state": {"method": "r²SCAN", "program": "our DFT code", "energy_above_hull_meV_per_atom": 63, "magnetic_order": "none"}, "notes_on_the_results": {"notes": ["The remaining notes are on the crystal's structure and ground state.", "The crystal lies 63 meV per atom above another structure of this formula, one from the Materials Project in space group Pnma."]}, "run_times": {"this_property": ["Our DFT code, r²SCAN single point with Bader charges (3 atoms, 3,328 k-points): 9 s on 4 vCPUs (AMD EPYC)."]}}